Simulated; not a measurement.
{"formula": "GeSi", "space_group": "F-43m", "property": "a dopant's or impurity's charge states, levels and formation energy", "of": {"defect": "Cd on Si's site"}, "series": ["Guests on Si's site in GeSi (F-43m)", "Cd on Si's site in different crystals"], "results": {"r²SCAN": {"method": {"name": "r²SCAN supercell at one k-point, searched from several starting structures in PBEsol, corrected for its size, and set against HSE06's band edges, with the energies of the states that are stable or nearly so from a larger supercell of 128 atoms at four k-points", "program": "VASP 6.6.1 for the supercells and the alignment of the band edges, and our DFT code for the host's permittivities, gap in HSE06 and competing phases, with our own scripts for the search, the relaxations and the size correction", "known_error": "As it's run here, against 16 measured levels of s and p elements on a site (12 in Si or Ge), this method was 0.09 eV off on average, or 7% of the gap (34% at worst), where guessing mid-gap is 31% off. That passed our mark. It gave no value for 2 more. The tests of the method as it's run here weren't blind: the calculation, and our rules for which values count, were refined after results on those cases had been seen, though nothing was fitted to them. Formation energies were checked only for 8 interstitial 3d metals in Si, and were 0.43 eV (16%) from measured ones on average, and mostly too low.", "formation_energies": "They are VASP's, all lowered by 0.01 eV, which is our DFT code's difference from it on single points at a charge of −1, each with its own elements. That is because VASP's PAW files here are lighter."}, "values": {"host_band_gap_in_HSE06_eV": 1.09, "stable_charges": [0, -1, -2], "further_charges_may_be_stable": true, "transition_levels": [{"charges": "0/-1", "above_valence_band_eV": null, "below_conduction_band_eV": null}, {"charges": "-1/-2", "above_valence_band_eV": 0.81, "below_conduction_band_eV": 0.28}], "formation_energy_with_fermi_level_at_valence_band_top_eV": {"0": null, "-1": 2.4, "-2": 3.21}, "formation_energy_with_fermi_level_in_mid_gap_eV": 1.86, "growth_for_these_energies": {"favours_the_defect": "most", "chemical_potentials_from_elements_at_0_K_eV": {"Cd": 0.0, "Si": 0.0}, "in_equilibrium_with": ["the phases into which the crystal would decompose, in its place", "elemental Cd", "elemental Si"]}, "unpaired_electrons": {"0": 0, "-1": 1, "-2": 0}, "capture_of_a_carrier": {"check_of_the_relaxation_energy": {"method": "r²SCAN in VASP, on its own structures, corrected for each cell's size", "in_the_first_supercell_at_one_k_point_eV": 0.13, "in_128_atoms_with_four_k_points_eV": 0.06, "note": "With those four the defect's level is a partly filled band, which can hide a real Jahn–Teller distortion, so that cell's value may itself be too low."}, "doubt": "In r²SCAN a larger supercell with four k-points makes the relaxation energy 54% lower. With those four the defect's level is a partly filled band, which can hide a real Jahn–Teller distortion, so that cell's value may itself be too low. Neither cell's value is known to be right. This capture's own is the first cell's, so it and the distance, Huang–Rhys factor, barrier and emission that go with it can't be trusted. The zero-phonon line doesn't depend on it.", "charge_before": -2, "captures": "hole", "zero_phonon_line_eV": 0.81, "relaxation_energy_eV": 0.13, "mean_phonon_energy_meV": 34, "huang_rhys_factor": null, "classical_barrier_to_nonradiative_capture_eV": null, "emission_peak_if_radiative_eV": null, "emission_width_at_300_K_eV": null}}, "bader_charges": {"method": "Bader's partition of r²SCAN's density in our DFT code, on VASP's structures and spins, in units of e. They are usually much smaller than formal charges.", "by_the_cell's_charge": {"0": {"guest": 0.15, "atom_that_it_replaces": 0.34, "nearest_neighbours": [{"element": "Ge", "count": 4, "mean_charge": -0.35, "in_the_perfect_crystal": -0.34}]}, "−1": {"guest": 0.13, "atom_that_it_replaces": 0.34, "nearest_neighbours": [{"element": "Ge", "count": 4, "mean_charge": -0.36, "in_the_perfect_crystal": -0.34}]}, "−2": {"guest": 0.11, "atom_that_it_replaces": 0.34, "nearest_neighbours": [{"element": "Ge", "count": 4, "mean_charge": -0.36, "in_the_perfect_crystal": -0.34}]}}}, "second_code": {"method": "Our DFT code repeated the stable states in r²SCAN as single points on VASP's structures and spins, with its own PAW files and its own energies of the elements. It then searched each for a lower electronic state, with the spin free and the atoms held. The structures, the band edges, any change in a larger supercell and any hydrogen-like estimate are taken from the first calculation, so those aren't checked.", "levels_above_valence_band": {"(−1/−2)": {"VASP_eV": 0.81, "dft_eV": 0.81, "difference_as_percent_of_the_gap": -0.4}}, "formation_energy_from_the_elements_in_mid_gap": {"VASP_eV": 1.86, "dft_eV": 1.86, "difference_as_percent": -0.3}, "search_by_charge": {"0": "It found no state more than 0.05 eV lower.", "−1": "It found no state more than 0.05 eV lower.", "−2": "It found no state more than 0.05 eV lower."}}, "g0w0": {"method": "Our DFT code ran G₀W₀ from r²SCAN, without spin–orbit coupling, on the host's own cell, with a k-mesh of 4×4×4, and on the defect's closed shells, with the supercell's 54 sites and one k-point. A closed shell's quasiparticle gives the level with the atoms held, and our own code corrects that for the cell's size, taking its charge as a point. VASP's energy of the relaxation that follows is added where an electron leaves, and subtracted where one arrives. A level that takes several electrons at once is the mean of its steps. These levels weren't converged in the cell's size or checked against measurements, and a d or f level can depend strongly on the functional from which G₀W₀ starts.", "host's_gap_eV": 1.18, "levels": {"(−1/−2)": {"r²SCAN's_level_as_percent_of_HSE06's_gap": 74, "G₀W₀'s_level_above_its_valence_band_eV": 0.79, "as_percent_of_its_gap": 67, "steps": [{"from_charge": -2, "to_charge": -1, "G₀W₀'s_level_with_the_atoms_held_eV": 0.88, "r²SCAN's_relaxation_energy_eV": 0.13, "change_in_a_larger_supercell_eV": -0.22}]}}}}, "HSE06": {"method": {"name": "HSE06 supercell at one k-point, with the atoms relaxed from where r²SCAN left them after a search in PBEsol, and corrected for its size, with r²SCAN's changes of energy in a larger supercell of 128 atoms at four k-points", "program": "Our DFT code, after the semilocal runs in VASP 6.6.1, with our own scripts for the search, the relaxations and the size correction", "known_error": "As it's run here, against 18 measured levels of s and p elements on a site (13 in Si or Ge), this method was 0.08 eV off on average, or 9% of the gap (36% at worst), and mostly too high, where guessing mid-gap is 32% off. That passed our mark. The tests of the method as it's run here weren't blind: the calculation, and our rules for which values count, were refined after results on those cases had been seen, though nothing was fitted to them."}, "values": {"host_band_gap_eV": 1.09, "stable_charges": [1, 0, -1, -2], "transition_levels": [{"charges": "+1/0", "above_valence_band_eV": 0.08, "below_conduction_band_eV": 1.01, "doubt": "One of its states may have a widely spread carrier, so it is less sure"}, {"charges": "0/-1", "above_valence_band_eV": 0.42, "below_conduction_band_eV": 0.67, "doubt": "Its hole may be widely spread, which in so small a cell makes it too deep"}, {"charges": "-1/-2", "above_valence_band_eV": 0.73, "below_conduction_band_eV": 0.37}]}}, "DD-RSH-CAM": {"method": {"name": "DD-RSH-CAM supercell at one k-point, with the atoms relaxed from where r²SCAN left them after a search in PBEsol, and corrected for its size, with r²SCAN's changes of energy in a larger supercell of 128 atoms at four k-points", "program": "Our DFT code, after the semilocal runs in VASP 6.6.1, with our own scripts for the search, the relaxations and the size correction", "known_error": "As it's run here, against 16 measured levels of s and p elements on a site (13 in Si or Ge), this method was 0.10 eV off on average, or 10% of the gap (42% at worst), and mostly too high, where guessing mid-gap is 31% off. That passed our mark. It gave no value for 2 more. The tests of the method as it's run here weren't blind: the calculation, and our rules for which values count, were refined after results on those cases had been seen, though nothing was fitted to them."}, "values": {"host_band_gap_eV": 1.01, "stable_charges": [1, 0, -1, -2], "transition_levels": [{"charges": "+1/0", "above_valence_band_eV": 0.11, "below_conduction_band_eV": 0.89, "doubt": "One of its states may have a widely spread carrier, so it is less sure"}, {"charges": "0/-1", "above_valence_band_eV": 0.47, "below_conduction_band_eV": 0.54, "doubt": "One of its states may have a widely spread carrier, so it is less sure"}, {"charges": "-1/-2", "above_valence_band_eV": 0.76, "below_conduction_band_eV": 0.25}]}}}, "agreement": "The functionals r²SCAN, HSE06 and DD-RSH-CAM agree that this defect can turn negative (an acceptor level), but not on whether it can also turn positive (a donor level): in r²SCAN it is stable at a charge of 0, −1 and −2; in HSE06 and DD-RSH-CAM at +1, 0, −1 and −2. A level counts here however deep it is, and needn't dope the crystal. Further charges may be stable in r²SCAN. Of the levels that can be compared, (−1/−2) differs most: r²SCAN, HSE06 and DD-RSH-CAM put it 74%, 67% and 75% of the way up their gaps, and differ by 8% of the gap. Levels that aren't settled in r²SCAN are left out of this comparison, and may differ more. These results aren't independent: the hybrids start from r²SCAN's structures and spins, or from each other's, and try no other charge, and r²SCAN takes HSE06's band edges.", "formation_energy_from_the_elements_in_mid_gap": {"about": "The guest comes from its element at 0 K, and any atom that it replaces returns to its own, so no compound limits their chemical potentials. The Fermi level is in the middle of HSE06's gap, and each method has its own lowest charge there. The elements have r²SCAN's structures and magnetic orders in each method, but for weak moments and moves worth under 0.05 eV, and any change that r²SCAN found in a larger supercell is added in each. Unless it's noted otherwise, the r²SCAN and rev-vdW-DF2 values are VASP's, shifted by our DFT code's difference from it on single points in r²SCAN. The HSE06 value comes from the same code and supercells as its levels, with no dispersion forces. The rev-vdW-DF2 value comes from single points in VASP on r²SCAN's structures and spins, at each charge within 0.5 eV of the lowest in r²SCAN. HSE06's and rev-vdW-DF2's formation energies haven't been checked against measurements.", "r²SCAN": {"program": "VASP, shifted towards our DFT code", "charge": -1, "energy_eV": 1.86}, "HSE06": {"program": "our DFT code", "charge": -1, "energy_eV": 2.08, "by_charge_with_fermi_level_at_valence_band_top_eV": {"+1": 2.12, "0": 2.2, "−1": 2.62, "−2": 3.35}}, "rev-vdW-DF2": {"program": "VASP, shifted towards our DFT code", "charge": -1, "energy_eV": 1.79}, "agreement": {"on_the_sign": "they agree", "spread_eV": 0.29, "spread_as_percent_of_the_mean_size": 15}}, "explaining_quantities": {"about": "These are for the first supercell, and the charges that came out stable, except those whose energy is only an estimate. Each functional relaxes from the last one's structure, and stops once it's predicted to gain under 8 meV more (16 in r²SCAN, after its first step), so distances may be a few hundredths of an Å off its own minimum, or still the last one's. One k-point can split bonds that should be equal, by as much as 6% for a soft centre in a narrow gap, and so a splitting of that size doesn't show a real distortion. A guest's move off its site may be false too. Orbitals are Kohn–Sham ones at the supercell's one k-point, which misses the band edges, and count from that functional's own valence-band top with no correction for the cell's charge, so they aren't transition levels. The nearest atoms needn't all be bonded.", "host_band_edges_on_r²SCAN's_structure_with_the_mean_potentials_aligned": {"r²SCAN": {"valence_band_top_eV": 0.0, "conduction_band_bottom_eV": 0.78}, "HSE06": {"valence_band_top_eV": -0.21, "conduction_band_bottom_eV": 0.89}}, "host_static_permittivity_in_r²SCAN_principal_values": [13.0, 13.0, 13.0], "r²SCAN": {"moments_and_shares": "within VASP's atomic spheres", "nearest_atoms_of_the_replaced_atom_Å": {"Ge": [2.4, 2.4, 2.41, 2.4]}, "by_charge": {"0": {"is_settled": false, "no_atom_moved_in_this_functional": true, "nearest_atoms_Å": {"Ge": [2.46, 2.47, 2.57, 2.57]}, "guest_off_its_site_Å": 0.01, "largest_move_of_a_host_atom_Å": 0.2, "the_cell's_moment_μB": 0, "highest_filled_orbital": {"eV": -0.08, "percent_on_the_guest": 14}, "lowest_empty_orbital": {"eV": 0.41, "percent_on_the_guest": 10}}, "-1": {"no_atom_moved_in_this_functional": true, "nearest_atoms_Å": {"Ge": [2.47, 2.47, 2.52, 2.52]}, "guest_off_its_site_Å": 0.01, "largest_move_of_a_host_atom_Å": 0.13, "the_cell's_moment_μB": 1, "moment_on_the_guest_μB": 0.06, "highest_filled_orbital": {"eV": 0.24, "percent_on_the_guest": 9}, "lowest_empty_orbital": {"eV": 0.56, "percent_on_the_guest": 12}}, "-2": {"no_atom_moved_in_this_functional": true, "nearest_atoms_Å": {"Ge": [2.47, 2.47, 2.47, 2.47]}, "guest_off_its_site_Å": 0.01, "largest_move_of_a_host_atom_Å": 0.08, "the_cell's_moment_μB": 0, "highest_filled_orbital": {"eV": 0.41, "percent_on_the_guest": 12}, "lowest_empty_orbital": {"eV": 1.25, "percent_on_the_guest": 0}}}}, "HSE06": {"moments_and_shares": "Hirshfeld's and Voronoi's, in our DFT code", "nearest_atoms_of_the_replaced_atom_Å": {"Ge": [2.4, 2.4, 2.41, 2.4]}, "by_charge": {"+1": {"nearest_atoms_Å": {"Ge": [2.52, 2.55, 2.69, 2.68]}, "guest_off_its_site_Å": 0.03, "largest_move_of_a_host_atom_Å": 0.27, "the_cell's_moment_μB": 1, "moment_on_the_guest_μB": 0.17, "highest_filled_orbital": {"eV": -0.16, "percent_on_the_guest": 14}, "lowest_empty_orbital": {"eV": 0.43, "percent_on_the_guest": 15}}, "0": {"nearest_atoms_Å": {"Ge": [2.49, 2.49, 2.62, 2.62]}, "guest_off_its_site_Å": 0.01, "largest_move_of_a_host_atom_Å": 0.24, "the_cell's_moment_μB": 0, "highest_filled_orbital": {"eV": -0.06, "percent_on_the_guest": 14}, "lowest_empty_orbital": {"eV": 0.71, "percent_on_the_guest": 11}}, "-1": {"nearest_atoms_Å": {"Ge": [2.49, 2.49, 2.56, 2.56]}, "guest_off_its_site_Å": 0.01, "largest_move_of_a_host_atom_Å": 0.17, "the_cell's_moment_μB": 1, "moment_on_the_guest_μB": 0.14, "highest_filled_orbital": {"eV": 0.22, "percent_on_the_guest": 9}, "lowest_empty_orbital": {"eV": 0.91, "percent_on_the_guest": 12}}, "-2": {"nearest_atoms_Å": {"Ge": [2.49, 2.49, 2.49, 2.49]}, "guest_off_its_site_Å": 0.01, "largest_move_of_a_host_atom_Å": 0.1, "the_cell's_moment_μB": 0, "highest_filled_orbital": {"eV": 0.38, "percent_on_the_guest": 11}, "lowest_empty_orbital": {"eV": 1.6, "percent_on_the_guest": 0}}}}, "DD-RSH-CAM": {"moments_and_shares": "Hirshfeld's and Voronoi's, in our DFT code", "nearest_atoms_of_the_replaced_atom_Å": {"Ge": [2.4, 2.4, 2.41, 2.4]}, "by_charge": {"+1": {"nearest_atoms_Å": {"Ge": [2.53, 2.56, 2.68, 2.68]}, "guest_off_its_site_Å": 0.02, "largest_move_of_a_host_atom_Å": 0.28, "the_cell's_moment_μB": 1, "moment_on_the_guest_μB": 0.17, "highest_filled_orbital": {"eV": -0.12, "percent_on_the_guest": 14}, "lowest_empty_orbital": {"eV": 0.45, "percent_on_the_guest": 14}}, "0": {"nearest_atoms_Å": {"Ge": [2.5, 2.5, 2.62, 2.62]}, "guest_off_its_site_Å": 0.0, "largest_move_of_a_host_atom_Å": 0.24, "the_cell's_moment_μB": 0, "highest_filled_orbital": {"eV": -0.02, "percent_on_the_guest": 14}, "lowest_empty_orbital": {"eV": 0.76, "percent_on_the_guest": 10}}, "-1": {"nearest_atoms_Å": {"Ge": [2.5, 2.5, 2.56, 2.56]}, "guest_off_its_site_Å": 0.0, "largest_move_of_a_host_atom_Å": 0.17, "the_cell's_moment_μB": 1, "moment_on_the_guest_μB": 0.13, "highest_filled_orbital": {"eV": 0.26, "percent_on_the_guest": 9}, "lowest_empty_orbital": {"eV": 0.93, "percent_on_the_guest": 12}}, "-2": {"nearest_atoms_Å": {"Ge": [2.49, 2.49, 2.49, 2.5]}, "guest_off_its_site_Å": 0.01, "largest_move_of_a_host_atom_Å": 0.11, "the_cell's_moment_μB": 0, "highest_filled_orbital": {"eV": 0.42, "percent_on_the_guest": 11}, "lowest_empty_orbital": {"eV": 1.49, "percent_on_the_guest": 0}}}}}, "structure": {"host": {"relaxed_in": "r²SCAN", "relaxed_by": "our DFT code", "cell": {"a": 5.547}, "sites": [["Ge", "4a", 0, 0, 0], ["Si", "4c", 0.25, 0.25, 0.25]], "starting_structure": "a calculated one from the Materials Project"}, "defect_in_r²SCAN": {"supercell_vectors_Å": [[-8.32, 0.0, 8.32], [0.0, 8.32, 8.32], [-8.32, 8.32, 0.0]], "the_16_nearest_atoms_from_the_guest_by_charge_Å": {"0, not settled": [["Ge", -1.42, -1.42, -1.43], ["Ge", 1.42, -1.41, 1.43], ["Ge", 1.45, 1.55, -1.45], ["Ge", -1.45, 1.55, 1.46], ["Si", 2.75, -0.03, -2.74], ["Si", -2.74, -0.03, 2.75], ["Si", -2.77, -0.05, -2.77], ["Si", 2.77, -0.05, 2.78], ["Si", 2.77, -2.79, 0.04], ["Si", -0.03, -2.8, -2.77], ["Si", 0.04, -2.79, 2.77], ["Si", -2.77, -2.8, -0.03], ["Si", -2.8, 2.79, -0.01], ["Si", -0.02, 2.79, -2.8], ["Si", 2.8, 2.79, 0.03], ["Si", 0.02, 2.79, 2.81]], "-1": [["Ge", -1.42, -1.43, -1.42], ["Ge", 1.42, -1.43, 1.43], ["Ge", -1.44, 1.48, 1.45], ["Ge", 1.44, 1.48, -1.44], ["Si", 2.77, -0.01, -2.76], ["Si", -2.77, -0.05, -2.76], ["Si", -2.76, -0.01, 2.77], ["Si", 2.77, -0.05, 2.77], ["Si", 2.77, -2.78, 0.04], ["Si", 0.04, -2.78, 2.77], ["Si", -0.03, -2.79, -2.77], ["Si", -2.77, -2.79, -0.03], ["Si", 0.01, 2.78, -2.78], ["Si", -2.78, 2.78, 0.01], ["Si", 2.79, 2.78, 0.0], ["Si", -0.01, 2.78, 2.79]], "-2": [["Ge", 1.44, 1.41, -1.43], ["Ge", 1.41, -1.43, 1.43], ["Ge", -1.43, -1.44, -1.41], ["Ge", -1.43, 1.4, 1.44], ["Si", -2.77, -0.05, -2.75], ["Si", 0.04, 2.76, -2.76], ["Si", 2.76, -0.05, 2.77], ["Si", 2.77, 2.77, -0.03], ["Si", -2.77, 2.76, 0.05], ["Si", 2.77, -2.77, 0.05], ["Si", -0.04, -2.78, -2.76], ["Si", -0.05, 2.77, 2.78], ["Si", 0.03, -2.77, 2.78], ["Si", -2.78, -2.78, -0.02], ["Si", 2.79, 0.03, -2.78], ["Si", -2.79, 0.03, 2.8]]}}}, "notes": {"on all the methods": ["Charges from +2 to −2 were calculated, in a supercell of 54 atoms whose images lie 11.8 Å apart. There, at one mean-value k-point, away from Γ, VASP relaxed 30 defect structures with PBEsol, and then, with r²SCAN, the best at each charge that the defect held. A relaxation stops, often at its first step in the second functional, once it is predicted to gain under 4 meV more in the first or 8 meV in the second (16 after its first step), and that gain is counted. One that runs out of steps may have up to 50 meV left. The size correction (after Kumagai and Oba) uses a static permittivity of 13.0. Of the structures in PBEsol, 16 began from random distortions, at charges of +1, 0, −1 and −2. Where PBEsol left other forms near the best there, the lowest few were relaxed in r²SCAN too. That stage found no clearly lower state that is counted.", "This Cd has no valence electron left to give once the defect's charge is −2, so at 0 the further holes are on the host's atoms.", "Only the nearest neighbours are listed, so longer bonds may be left out.", "Every value leaves out spin–orbit coupling, which in r²SCAN narrows the host's gap by 0.06 eV (7%).", "The host was relaxed with its symmetry kept. On a coarser k-mesh that both codes took, VASP's gap with the supercell's PAW files differs from our DFT code's in HSE06 by +0.009 eV (+0.9%), and in DD-RSH-CAM by +0.058 eV (+5.8%). The conduction-band bottom is set by our DFT code's gap, so depths below it from VASP's cells would change by as much against VASP's own.", "DD-RSH-CAM's share of exact exchange comes from the electronic permittivity in r²SCAN, and wasn't made self-consistent. Fitted to the screening in the random-phase approximation on r²SCAN's bands, its inverse range is 1.22 Å⁻¹.", "The search can still miss a lower structure. In 91 settled defects of a random sample, twelve further random starting structures at each charge that they held lowered the least energy at some Fermi level by over 0.1 eV in 11, in r²SCAN's first supercell. The median of those falls was 0.4 eV (17% of the gap), and the largest 1.9 eV. Counting unstable charges too, 27 of 424 states fell by over 0.1 eV. This record's values include no such further random structures.", "To scale any error here, 0.1 eV is 9.1% of this crystal's gap in HSE06. The tests and other runs of ours that the methods' notes cite mostly used earlier builds of the programs."], "on r²SCAN": ["Aligned by the mean electrostatic potential, HSE06's valence-band top lies 0.21 eV below r²SCAN's, and its conduction-band bottom 0.11 eV above r²SCAN's, whose gap is 0.78 eV with the supercell's settings. Unless it is said below, a deep level stays put while those edges move, so its depth changes by that edge's shift.", "With r²SCAN, VASP also relaxed the states that are stable or nearly so in a larger supercell, of 128 atoms whose images lie 15.7 Å apart, and corrected them likewise. That changed their energies by +0.17 eV at +1, +0.20 eV at 0, +0.08 eV at −1 and −0.14 eV at −2. In that cell they and the perfect crystal were last relaxed with four k-points in place of one, which by itself changed their energies by up to 0.06 eV, except that a state with a trapped or a widely spread carrier kept one, and takes that change from a state without it. The results include those changes, while the structures and the relaxation that follows a capture are the first cell's. Any other charge takes the change of the nearest one that was repeated. Counting from the valence-band top, the first cell alone gave (0/−1) at 0.23 eV; (−1/−2) at 1.03 eV. Not all of that is settled. A still larger cell might move (0/−1) and (−1/−2) by up to as much again, either way.", "At a charge of 0 the hole has a wide orbital made of the band's own states, so that hole's energy is counted from the valence-band top, and moves with it from r²SCAN to HSE06. It isn't clear whether one of its orbitals shifts with a band edge from r²SCAN to HSE06, which leaves its acceptor level (between 0.11 and 0.52 eV above the valence-band top) unsettled.", "At a charge of −2, it has 4 Ge at 2.47 Å, where Si had 4 Ge at 2.40 Å. At a charge of −1, with one unpaired electron and 52% of the atoms' spin on two Ge and one Cd, it has 4 Ge at 2.47 to 2.52 Å, where Si had 4 Ge at 2.40 Å. At a charge of 0, it has 4 Ge at 2.46 to 2.57 Å, where Si had 4 Ge at 2.40 Å.", "These energies put the crystal 14 meV per atom above its competing phases of other formulas, which is within the functional's error, so it is taken as level with them, which narrows the chemical potentials' range or fixes them.", "At a charge of −2 the defect can capture a hole from the valence-band top, which frees 0.81 eV. The atoms then move, by 1.3 amu^½ Å in mass-weighted distance, and give 0.13 eV to phonons. By the forces that set off that motion, the phonons' mean energy is 34 meV. Any error in HSE06's gap passes into these energies. In our tests of an earlier version of this method in GaN, emission peaks were 0.15 to 0.9 eV too low, or 4 to 26% of its gap. In r²SCAN a larger supercell with four k-points makes the relaxation energy 54% lower. With those four the defect's level is a partly filled band, which can hide a real Jahn–Teller distortion, so that cell's value may itself be too low. Neither cell's value is known to be right. This capture's own is the first cell's, so it and the distance, Huang–Rhys factor, barrier and emission that go with it can't be trusted. The zero-phonon line doesn't depend on it.", "That near the conduction-band bottom, and at so high a charge, (−1/−2) may not lie in the gap at all, given the error of the correction for the cell's size.", "These numbers aren't settled, and are only for information. With the Fermi level at the valence-band top, the formation energy came out at 2.36 eV at a charge of +1 and 2.29 eV at 0. Counted from the valence-band top, the runs put the level (0/−1) at 0.11 eV.", "With the Fermi level at the valence-band top, the formation energy is 2.79 eV at a charge of +2. By these runs that charge is never stable, and in a larger cell the defect may not keep it.", "The chemical potentials rest on energies at 0 K in r²SCAN, by our DFT code, of the elements, the host and any competing phases, each relaxed within its symmetry and searched for lower magnetic states in small cells. Those phases were picked from lists of known and predicted crystals by earlier calculations and learned potentials' estimates, so one may have been missed. Unmeasured cells that seem to be only the host with a little of the guest weren't counted."], "on HSE06": ["Our DFT code then relaxed the perfect cell and five of the defect's structures in HSE06, on the same lattice. The perfect cell's atoms hardly moved. The valence-band top is the perfect cell's highest level, moved by HSE06's step from its k-point to the true top, and the gap of 1.1 eV is HSE06's by our DFT code.", "A carrier that is widely spread in r²SCAN isn't shown to be localised in the hybrid. In so small a cell such a hole's exchange with itself and the size correction tend to make its level too deep, and it may really be shallow.", "The study in r²SCAN doesn't give +1 as a stable charge. In the hybrid, our test of the orbitals doesn't show the last carriers there to be the band's own. They may still lie largely on the host's atoms, so that charge is less sure.", "At each structure's end our DFT code searched for a lower electronic state, with the net spin free. The atoms were held in that search, so it can miss a state that is lower only once they have moved. For the states that count it found none more than 0.03 eV lower.", "With r²SCAN, VASP also relaxed the states that are stable or nearly so in a larger supercell, of 128 atoms whose images lie 15.7 Å apart, and corrected them likewise. That changed their energies by +0.17 eV at +1, +0.20 eV at 0, +0.08 eV at −1 and −0.14 eV at −2. In that cell they and the perfect crystal were last relaxed with four k-points in place of one, which by itself changed their energies by up to 0.06 eV, except that a state with a trapped or a widely spread carrier kept one, and takes that change from a state without it. HSE06 wasn't run in that cell, and its energies at those charges are given the same changes. A still larger cell might move a level by up to as much again, either way. Any other charge takes the change of the nearest one that was repeated.", "As the Fermi level rises through the gap, the defect's charge goes from +1 to 0, then −1, then −2. (+1/0) lies 0.08 eV above the valence-band top and 1.01 eV below the conduction-band bottom. (0/−1) lies 0.42 eV above the valence-band top and 0.67 eV below the conduction-band bottom. (−1/−2) lies 0.73 eV above the valence-band top and 0.37 eV below the conduction-band bottom.", "Counting from the valence-band top, the study from r²SCAN's energies, in the same gap, has (0/−1) at 0.11 eV; (−1/−2) at 0.81 eV. Not all of that study's levels are settled.", "At a charge of −2, it has 4 Ge at 2.49 Å, where Si had 4 Ge at 2.40 Å. At a charge of −1, with one unpaired electron and 51% of the atoms' spin on two Ge and one Cd, it has 4 Ge at 2.49 to 2.56 Å, where Si had 4 Ge at 2.40 Å. At a charge of 0, it has 4 Ge at 2.49 to 2.62 Å, where Si had 4 Ge at 2.40 Å. At a charge of +1, with one unpaired electron and 54% of the atoms' spin on one Cd and three Ge, it has 4 Ge at 2.52 to 2.69 Å, where Si had 4 Ge at 2.40 Å.", "The defect's own relaxation in HSE06 gained 0.05 eV at +2, 0.03 eV at +1, 0.03 eV at 0, 0.01 eV at −1 and 0.01 eV at −2.", "The following capture's numbers are only for information, and aren't settled, since a carrier has a wide orbital, which so small a cell confines. At a charge of 0 the defect can capture an electron from the conduction-band bottom, which frees 0.67 eV. The atoms then move, by 1.2 amu^½ Å in mass-weighted distance, and give 0.13 eV to phonons, so the emission peaks at 0.54 eV. By the forces that set off that motion, the phonons' mean energy is 37 meV, and so the Huang–Rhys factor is 3.7. That makes the band 0.17 eV wide at half its height in the cold, and 0.21 eV at 300 K. The two states' parabolas cross 0.53 eV up, which is the classical barrier to capture without light. Any error in HSE06's gap passes into these energies.", "The level (+1/0) lies so near the valence-band top that the charge +1 may not be stable."], "on DD-RSH-CAM": ["Our DFT code then relaxed the perfect cell and five of the defect's structures in DD-RSH-CAM, on the same lattice. The perfect cell's atoms hardly moved. The valence-band top is the perfect cell's highest level, moved by DD-RSH-CAM's step from its k-point to the true top, and the gap of 1.0 eV is DD-RSH-CAM's by our DFT code. DD-RSH-CAM's share of exact exchange falls from 100% at short range to 8% at long range, which is the inverse of the crystal's electronic permittivity, and is half way between at 0.4 Å.", "The study in r²SCAN doesn't give +1 as a stable charge. In the hybrid, our test of the orbitals doesn't show the last carriers there to be the band's own. They may still lie largely on the host's atoms, so that charge is less sure.", "At each structure's end our DFT code searched for a lower electronic state, with the net spin free. The atoms were held in that search, so it can miss a state that is lower only once they have moved. For the states that count it found none more than 0.03 eV lower.", "With r²SCAN, VASP also relaxed the states that are stable or nearly so in a larger supercell, of 128 atoms whose images lie 15.7 Å apart, and corrected them likewise. That changed their energies by +0.17 eV at +1, +0.20 eV at 0, +0.08 eV at −1 and −0.14 eV at −2. In that cell they and the perfect crystal were last relaxed with four k-points in place of one, which by itself changed their energies by up to 0.06 eV, except that a state with a trapped or a widely spread carrier kept one, and takes that change from a state without it. DD-RSH-CAM wasn't run in that cell, and its energies at those charges are given the same changes. A still larger cell might move a level by up to as much again, either way. Any other charge takes the change of the nearest one that was repeated.", "As the Fermi level rises through the gap, the defect's charge goes from +1 to 0, then −1, then −2. (+1/0) lies 0.11 eV above the valence-band top and 0.89 eV below the conduction-band bottom. (0/−1) lies 0.47 eV above the valence-band top and 0.54 eV below the conduction-band bottom. (−1/−2) lies 0.76 eV above the valence-band top and 0.25 eV below the conduction-band bottom.", "Counting from the valence-band top, the study from r²SCAN's energies, in HSE06's gap of 1.1 eV, has (0/−1) at 0.11 eV; (−1/−2) at 0.81 eV. That puts (0/−1) 0.99 eV and (−1/−2) 0.28 eV below HSE06's conduction-band bottom. Not all of that study's levels are settled.", "At a charge of −2, it has 4 Ge at 2.49 Å, where Si had 4 Ge at 2.40 Å. At a charge of −1, with one unpaired electron and 50% of the atoms' spin on two Ge and one Cd, it has 4 Ge at 2.50 to 2.56 Å, where Si had 4 Ge at 2.40 Å. At a charge of 0, it has 4 Ge at 2.50 to 2.62 Å, where Si had 4 Ge at 2.40 Å. At a charge of +1, with one unpaired electron and 53% of the atoms' spin on one Cd and three Ge, it has 4 Ge at 2.53 to 2.68 Å, where Si had 4 Ge at 2.40 Å.", "The defect's own relaxation in DD-RSH-CAM gained 0.05 eV at +2, 0.04 eV at +1, 0.03 eV at 0, 0.02 eV at −1 and 0.01 eV at −2.", "The following capture's numbers are only for information, and aren't settled, since a carrier has a wide orbital, which so small a cell confines. At a charge of 0 the defect can capture an electron from the conduction-band bottom, which frees 0.54 eV. The atoms then move, by 1.2 amu^½ Å in mass-weighted distance, and give 0.13 eV to phonons, so the emission peaks at 0.41 eV. By the forces that set off that motion, the phonons' mean energy is 37 meV, and so the Huang–Rhys factor is 3.4. That makes the band 0.16 eV wide at half its height in the cold, and 0.21 eV at 300 K. The two states' parabolas cross 0.33 eV up, which is the classical barrier to capture without light. Any error in DD-RSH-CAM's gap passes into these energies.", "That near the conduction-band bottom, and at so high a charge, (−1/−2) may not lie in the gap at all, given the error of the correction for the cell's size.", "The level (+1/0) lies so near the valence-band top that the charge +1 may not be stable."]}, "run_times": ["HSE06 single point, with a search for lower states, in our DFT code (54 atoms): 113 s on 8 vCPUs (AMD EPYC).", "HSE06 relaxation, with a search for lower states, in our DFT code, 6 runs (54 atoms): 66 to 317 s each on 8 vCPUs (AMD EPYC).", "HSE06 band edges of the host in our DFT code (2 atoms): 5 s on 16 vCPUs (AMD EPYC).", "DD-RSH-CAM single point, with a search for lower states, in our DFT code (54 atoms): 104 s on 8 vCPUs (AMD EPYC).", "DD-RSH-CAM relaxation, with a search for lower states, in our DFT code, 6 runs (54 atoms): 64 to 413 s each on 8 vCPUs (AMD EPYC).", "DD-RSH-CAM band edges of the host in our DFT code (2 atoms): 7 s on 16 vCPUs (AMD EPYC).", "HSE06 single point, with a search for lower states, in our DFT code (54 atoms): 12 s on one H200.", "DD-RSH-CAM single point, with a search for lower states, in our DFT code (54 atoms): 18 s on one H100.", "HSE06 single point of a reference in our DFT code, 2 runs (2 atoms): 7 to 17 s each on 8 vCPUs (AMD EPYC).", "r²SCAN single point, with a search for lower states, in our DFT code, 4 runs (54 atoms): 26 to 77 s each on 8 vCPUs (AMD EPYC).", "r²SCAN single point of a reference in our DFT code, 2 runs (2 atoms): 2 to 5 s each on 8 vCPUs (AMD EPYC).", "G₀W₀ of the host in our DFT code (2 atoms): 6 s on 16 vCPUs (AMD EPYC).", "G₀W₀ of a doped supercell in our DFT code (54 atoms): 41 s on 16 vCPUs (AMD EPYC)."]}